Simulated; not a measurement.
{"formula": "MgNiAl2", "space_group": "Cmcm", "property": "relaxed structure and formation energy", "method": {"name": "r²SCAN", "program": "dft", "known_error": "On alloys and other crystals with few anions or none in our tests, it missed measured formation enthalpies by 0.05 eV per atom and volumes by 1.5% on average. Its competing phases and elements may have used any of our builds. Put on one zero, their energies agreed within 0.13 meV per atom in nine of ten, but about one magnetic run in fifty ended in another state."}, "notes": ["A learned potential took the relaxation's first steps, and DFT finished it. No distortion of lower symmetry was looked for, except any that an order of spins or orbitals brings, so the crystal may be unstable against one.", "The hull is built from a list of measured and predicted phases of these elements, in the same method. Most of those were relaxed by a learned potential and then loosely by DFT, which in a few left the potential's cell as it was.", "In our tests the cohesive energies of 22 transition metals missed by 0.4 eV per atom on average, and a compound carries its elements' errors in proportion.", "The states at the Fermi level are averaged over about 0.1 eV.", "The formation energy is relative to hcp Mg, ferromagnetic fcc Ni and fcc Al.", "Our list of phases has no other structure of this formula, so none was compared."], "values": {"formation_energy_eV_per_atom": -0.37, "energy_above_hull_meV_per_atom": 39, "cohesive_energy_eV_per_atom": 3.76, "band_gap_eV": 0.0, "states_at_fermi_level_per_eV_per_atom": 0.33, "unenhanced_sommerfeld_coefficient_mJ_per_K2_per_mol_of_atoms": 0.78, "density_g_per_cm3": 3.66, "volume_Å3_per_atom": 15.55, "magnetic_order": "none", "dimensions_of_bonding": 3, "is_polar": false, "nearest_neighbours_Å": {"Ni–Al": 2.45, "Mg–Ni": 2.58}, "neighbours": {"Mg": "3 Ni (1 at 2.58 and 2 at 2.76 Å) and 10 Al (2 at 2.94, 4 at 3.03 and 4 at 3.06 Å)", "Ni": "6 Al (2 at 2.45 and 4 at 2.46 Å) and 3 Mg (1 at 2.58 and 2 at 2.76 Å)", "Al": "3 Ni (1 at 2.45 and 2 at 2.46 Å), 4 Al (1 at 2.73, 2 at 2.76 and 1 at 2.87 Å) and 5 Mg (1 at 2.94, 2 at 3.03 and 2 at 3.06 Å)"}, "shortest_distances_of_other_pairs_Å": {"Mg–Mg": 3.7, "Ni–Ni": 3.88}, "lowest_mixture_of_other_formulas": [{"formula": "Mg6Ni7Al16", "space_group": "Fm-3m", "share_of_atoms": 0.659, "formation_energy_eV_per_atom": -0.399, "structure_is_by_analogy": true}, {"formula": "Ni2Al3", "space_group": "P-3m1", "share_of_atoms": 0.227, "formation_energy_eV_per_atom": -0.64, "structure_is_from": "the Materials Project"}, {"formula": "Mg", "share_of_atoms": 0.114}], "energy_above_that_mixture_meV_per_atom": 39}, "structure": {"cell": {"a": 3.881, "b": 9.071, "c": 7.066}, "sites": [["Mg", "4c", 0, 0.0608, 0.25], ["Ni", "4c", 0, 0.7766, 0.25], ["Al", "8f", 0, 0.3483, 0.057]], "relaxed_in": "r²SCAN", "before_relaxation": {"source": "a calculated one from the Alexandria database", "space_group": "Cmcm", "cell": {"a": 3.887, "b": 9.038, "c": 7.228}, "sites": [["Mg", "4c", 0, 0.0596, 0.25], ["Ni", "4c", 0, 0.7733, 0.25], ["Al", "8f", 0, 0.349, 0.0574]]}}, "notes_on_the_results": {"notes": ["No lower state came from starting with parallel or opposed spins."]}, "run_times": {"relaxation_and_ground_state": ["The learned potential PET-OMat, first guess at the structure, which DFT may not use (8 atoms): 10 s on 4 vCPUs (AMD EPYC).", "r²SCAN single point, 8 runs (8 atoms): from 8 s (240 k-points, light settings) to 19 s (240 k-points, spin-polarised, light settings) on 4 vCPUs (Intel Xeon), summing to 1.7 min.", "r²SCAN single point, 4 runs (16 atoms, spin-polarised, light settings): from 5 s (144 k-points) to 9 s (120 k-points) on 16 vCPUs, summing to 28 s.", "r²SCAN relaxation, 2 runs (8 atoms): 7 s (800 k-points, 4 steps) and 16 s (288 k-points, 6 steps) on 16 vCPUs (Intel Xeon).", "r²SCAN single point with band energies (8 atoms, 400 k-points, bands at 295 k-points): 8 s on 16 vCPUs (Intel Xeon).", "Together these used 23 vCPU-minutes."]}}